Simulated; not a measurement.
{"material": "YLuO₃/K₀.₅Na₀.₅NbO₃ on GdScO₃(001)", "family": "junctions of perovskite oxides", "design": {"substrate": "GdScO3", "face": "001", "first": "YLuO3", "second": "K0.5Na0.5NbO3"}, "junction": "YLuO₃/K₀.₅Na₀.₅NbO₃ on GdScO₃(001)", "structure": "perovskite", "substrate": "GdScO₃", "face": "(001)", "method": {"program": "dft", "version": "0.2.0 for most permittivities and relaxations of superlattices", "settings": "PAW at 520 eV. Each layer is relaxed in r²SCAN as a strained bulk crystal. Its band edges are those of a dielectric-dependent hybrid, which is PBE0 with its share of exact exchange set once to the inverse of the layer's electronic permittivity in r²SCAN. r²SCAN adds the shifts from a finer k-mesh and from spin–orbit coupling. The potentials at the atoms of an r²SCAN superlattice line up the two layers, whose middles are held while the interfaces relax, and the barriers are the mean of its two interfaces'."}, "check_against_measurements": {"summary": "The barrier for holes was compared with five measured junctions (Schafranek et al., 2011; Treske et al., 2015; Baniecki et al., 2017; Kim et al., 2019; Hoffmann et al., 2026), which are too few for a verdict. Two of the five are photoemission values that their authors think 0.3 and 0.4 eV too small, and two more junctions were left out since laboratories disagree. Its mean error was 0.58 eV in a value, more than the measured values' mean size of 0.34 eV, and 0.43 eV in a change between two junctions, which beats predicting no change (0.73 eV) only through one of the five. Two barriers calculated as 1.1 eV were measured as 0.16 and 0.30 eV, and one calculated as −0.54 eV as 0.15 eV. HSE06, which hadn't been chosen beforehand, did better on the same five, with 0.37 eV in a value and 0.16 eV in a change. The barrier for electrons did worse than predicting no change, with a mean error of 1.2 eV on six junctions, whose values were derived from valence offsets and gaps, or from tunnelling fits that their authors call underestimates (Kim et al., 2017 and 2019; Cho et al., 2021). Alloys and the gaps are unchecked.", "properties": {"barrier for holes": {"bar": "missed, with too few cases, an error in a change of 0.43 eV, against a bar of 0.35 and 0.73 for predicting no change, and an error in a value of 0.58 eV, against a bar of 0.17", "least_change_taken_as_resolved": "0.75 eV"}}, "failed": {"barrier for electrons": "an error in a change of 0.83 eV, against a bar of 0.13 and 0.27 for predicting no change"}}, "warnings": "An alloy is one small ordered cell, the interfaces are undoped, and the atoms don't vibrate. Whether a layer could be grown, or would relax its strain, separate or take another structure, is untested. Each bulk layer keeps a centre of inversion, so a ferroelectric is calculated unpolarised. The superlattice's free planes can polarise. In five junctions with a titanate, barring their moves in the plane changed the r²SCAN line-up by up to 0.05 eV. Relaxed in the DFT code's r²SCAN, eleven alloys' lattice constants lay from 0.1% below to 0.8% above the interpolated ones, so an alloy's strains can be out by that much. Two B cations in equal amounts are in rock-salt order, whose gap may be far from a random alloy's. The layers share an AO plane at one interface and a BO₂ plane at the other, and the barriers are the mean of the two. Those planes leave no charge even where the cations' valences differ, so any electron gas is left out.", "definitions": "The barrier for electrons is the second layer's conduction edge less the first's, and that for holes is the first's valence edge less the second's. Of the four methods, the last is the result, and the only one that the check against measurements speaks of. The substrate only sets the lattice in the plane. Strain is positive under tension, against a lattice that in an alloy is interpolated linearly between calculated ones.", "barriers_from_the_first_layer_into_the_second_eV": {"r²SCAN": {"electrons": -3.476, "holes": 0.905}, "HSE06": {"electrons": -3.477, "holes": 0.521}, "dielectric-dependent hybrid": {"electrons": -3.62, "holes": 0.167}, "that hybrid with spin–orbit coupling": {"electrons": -3.657, "holes": 0.363}}, "calculated_alignment": "staggered (type II)", "layers": [{"material": "YLuO₃", "is_an_ordered_model_of_an_alloy": false, "strains_along_the_cell_vectors_in_the_plane_percent": [-2.66, -2.66], "principal_strains_in_the_plane_percent": [-2.66, -2.66], "strain_along_the_growth_percent": 4.04, "mean_bonds_A": {"Lu–O": 2.198}, "warning": "The spin–orbit shift of a valence edge with Lu 4f in it is r²SCAN's, and is too large. In LaLuO₃ the DFT code gives 0.21 eV in r²SCAN, and 0.04 eV in the hybrid itself.", "mean_B_O_B_angles_degrees": {"in the plane": 134.8, "across the plane": 133.5}, "electronic_permittivity_r2scan": 4.12, "share_of_exact_exchange": 0.242, "orbitals_of_the_edges_r2scan": {"valence": {"O 2p": 0.673, "Lu 5p": 0.011, "Lu 4f": 0.313}, "conduction": {"O 2s": 0.185, "O 2p": 0.064, "Lu 5s": 0.01, "Lu 6s": 0.155, "Lu 5d": 0.088, "Y 4s": 0.01, "Y 5s": 0.296, "Y 4d": 0.191}}, "gap_eV": {"r²SCAN": 4.595, "HSE06": 5.865, "dielectric-dependent hybrid": 6.515, "that hybrid with spin–orbit coupling": 6.311}, "structure_before_relaxing_A": {"symbols": ["O", "O", "O", "O", "O", "O", "O", "O", "O", "O", "O", "O", "Lu", "Lu", "Lu", "Lu", "Y", "Y", "Y", "Y"], "cell": [[5.601, 0.0, 0.0], [0.0, 5.601, 0.0], [0.0, 0.0, 8.269645]], "positions": [[1.260225, 1.540275, -0.206751], [4.060725, 1.260225, 0.206751], [1.540275, 4.340775, -0.206751], [4.340775, 4.060725, 0.206751], [0.280037, 0.0, 2.067411], [2.520463, 2.8005, 2.067411], [1.260225, 1.540275, 4.341574], [4.060725, 1.260225, 3.928072], [1.540275, 4.340775, 4.341574], [4.340775, 4.060725, 3.928072], [-0.280037, 0.0, 6.202234], [3.080537, 2.8005, 6.202234], [0.0, 0.0, 0.0], [2.8005, 2.8005, 0.0], [0.0, 0.0, 4.134823], [2.8005, 2.8005, 4.134823], [2.8005, 0.0, 2.067411], [0.0, 2.8005, 2.067411], [2.8005, 0.0, 6.202234], [0.0, 2.8005, 6.202234]]}, "structure_after_relaxing_A": {"symbols": ["O", "O", "O", "O", "O", "O", "O", "O", "O", "O", "O", "O", "Lu", "Lu", "Lu", "Lu", "Y", "Y", "Y", "Y"], "cell": [[5.601, 0.0, 0.0], [0.0, 5.601, 0.0], [0.0, 0.0, 8.465899]], "positions": [[1.09435, 1.705057, 7.763427], [3.89485, 1.095443, 0.702472], [1.70615, 4.505557, 7.763427], [4.50665, 3.895943, 0.702472], [0.818467, 0.398074, 2.116475], [1.982033, 3.198574, 2.116475], [1.09435, 1.705057, 4.935422], [3.89485, 1.095443, 3.530477], [1.70615, 4.505557, 4.935422], [4.50665, 3.895943, 3.530477], [4.782533, -0.398074, 6.349424], [3.618967, 2.402426, 6.349424], [0.0, 0.0, -0.0], [2.8005, 2.8005, -0.0], [-0.0, 0.0, 4.232949], [2.8005, 2.8005, 4.232949], [2.948198, -0.30629, 2.116475], [-0.147698, 2.49421, 2.116475], [2.652802, 0.30629, 6.349424], [0.147698, 3.10679, 6.349424]]}}, {"material": "K₀.₅Na₀.₅NbO₃", "is_an_ordered_model_of_an_alloy": true, "strains_along_the_cell_vectors_in_the_plane_percent": [0.52, 0.52], "principal_strains_in_the_plane_percent": [0.52, 0.52], "strain_along_the_growth_percent": 0.91, "mean_bonds_A": {"Nb–O": 1.983}, "mean_B_O_B_angles_degrees": {"in the plane": 179.0, "across the plane": 179.9}, "electronic_permittivity_r2scan": 5.57, "share_of_exact_exchange": 0.18, "orbitals_of_the_edges_r2scan": {"valence": {"O 2p": 1.0}, "conduction": {"Nb 4d": 1.0}}, "gap_eV": {"r²SCAN": 2.023, "HSE06": 2.909, "dielectric-dependent hybrid": 3.062, "that hybrid with spin–orbit coupling": 3.017}, "structure_before_relaxing_A": {"symbols": ["O", "O", "O", "O", "O", "O", "O", "O", "O", "O", "O", "O", "Nb", "Nb", "Nb", "Nb", "K", "Na", "K", "Na"], "cell": [[5.601, 0.0, 0.0], [0.0, 5.601, 0.0], [0.0, 0.0, 7.855495]], "positions": [[1.260225, 1.540275, -0.196387], [4.060725, 1.260225, 0.196387], [1.540275, 4.340775, -0.196387], [4.340775, 4.060725, 0.196387], [0.28005, 0.0, 1.963874], [2.52045, 2.8005, 1.963874], [1.260225, 1.540275, 4.124135], [4.060725, 1.260225, 3.73136], [1.540275, 4.340775, 4.124135], [4.340775, 4.060725, 3.73136], [-0.28005, 0.0, 5.891621], [3.08055, 2.8005, 5.891621], [0.0, 0.0, 0.0], [2.8005, 2.8005, 0.0], [0.0, 0.0, 3.927747], [2.8005, 2.8005, 3.927747], [2.8005, 0.0, 1.963874], [0.0, 2.8005, 1.963874], [2.8005, 0.0, 5.891621], [0.0, 2.8005, 5.891621]]}, "structure_after_relaxing_A": {"symbols": ["O", "O", "O", "O", "O", "O", "O", "O", "O", "O", "O", "O", "Nb", "Nb", "Nb", "Nb", "K", "Na", "K", "Na"], "cell": [[5.601, 0.0, 0.0], [0.0, 5.601, 0.0], [0.0, 0.0, 7.951617]], "positions": [[1.38827, 1.412231, 7.951506], [4.213216, 1.412716, -0.002231], [1.387784, 4.188284, 7.953847], [4.21273, 4.188769, 0.000111], [-0.001226, 0.001722, 1.987904], [2.801938, 2.799258, 1.987904], [1.38827, 1.412231, 3.975919], [4.213216, 1.412716, 3.978039], [1.387784, 4.188284, 3.973578], [4.21273, 4.188769, 3.975698], [5.602226, -0.001722, 5.963713], [2.799062, 2.801742, 5.963713], [-0.0, 0.0, -0.0], [2.8005, 2.8005, 0.0], [-0.0, 0.0, 3.975808], [2.8005, 2.8005, 3.975808], [2.800433, -0.000101, 1.987904], [-0.000557, 2.800014, 1.987904], [2.800567, 0.000101, 5.963713], [0.000557, 2.800986, 5.963713]]}}], "superlattice": {"thicknesses_A": {"K₀.₅Na₀.₅NbO₃": 21.9, "YLuO₃": 27.5}, "atoms_held": [1, 3, 6, 8, 11, 14, 17, 20, 23, 26, 29, 31, 34, 36, 39, 42, 45, 48, 51, 53, 56, 59, 63, 66, 70, 73, 76, 79, 82, 85, 89, 92, 95, 98, 102, 105, 108, 111, 115, 118], "structure_before_relaxing_A": {"symbols": ["O", "O", "O", "O", "O", "O", "O", "O", "O", "O", "O", "O", "O", "O", "O", "O", "O", "O", "O", "O", "O", "O", "O", "O", "O", "O", "O", "O", "O", "O", "O", "O", "O", "Nb", "Nb", "Nb", "Nb", "Nb", "Nb", "Nb", "Nb", "Nb", "Nb", "Nb", "K", "K", "K", "Na", "Na", "Na", "K", "K", "Na", "Na", "Na", "O", "O", "O", "O", "O", "O", "O", "O", "O", "O", "O", "O", "O", "O", "O", "O", "O", "O", "O", "O", "O", "O", "O", "O", "O", "O", "O", "O", "O", "O", "O", "O", "O", "O", "O", "O", "O", "O", "O", "Lu", "Lu", "Lu", "Lu", "Lu", "Lu", "Lu", "Lu", "Lu", "Lu", "Lu", "Lu", "Lu", "Y", "Y", "Y", "Y", "Y", "Y", "Y", "Y", "Y", "Y", "Y", "Y", "Y"], "cell": [[5.601, 0.0, 0.0], [0.0, 5.601, 0.0], [0.0, 0.0, 49.381118]], "positions": [[1.38827, 1.412231, 49.381008], [1.38827, 1.412231, 7.951506], [1.38827, 1.412231, 15.903123], [4.213216, 1.412716, 7.949386], [4.213216, 1.412716, 15.901003], [1.387784, 4.188284, 0.00223], [1.387784, 4.188284, 7.953847], [1.387784, 4.188284, 15.905464], [4.21273, 4.188769, 7.951728], [4.21273, 4.188769, 15.903345], [5.599774, 0.001722, 1.987904], [5.599774, 0.001722, 9.939521], [5.599774, 0.001722, 17.891138], [2.801938, 2.799258, 1.987904], [2.801938, 2.799258, 9.939521], [2.801938, 2.799258, 17.891138], [1.38827, 1.412231, 3.975919], [1.38827, 1.412231, 11.927536], [1.38827, 1.412231, 19.879153], [4.213216, 1.412716, 3.978039], [4.213216, 1.412716, 11.929656], [4.213216, 1.412716, 19.881273], [1.387784, 4.188284, 3.973578], [1.387784, 4.188284, 11.925195], [1.387784, 4.188284, 19.876812], [4.21273, 4.188769, 3.975698], [4.21273, 4.188769, 11.927315], [4.21273, 4.188769, 19.878932], [0.001226, 5.599278, 5.963713], [0.001226, 5.599278, 13.91533], [2.799062, 2.801742, 5.963713], [2.799062, 2.801742, 13.91533], [2.799062, 2.801742, 21.866947], [0.0, -0.0, 0.0], [0.0, -0.0, 7.951617], [0.0, -0.0, 15.903234], [2.8005, 2.8005, 7.951617], [2.8005, 2.8005, 15.903234], [0.0, -0.0, 3.975808], [0.0, -0.0, 11.927425], [0.0, -0.0, 19.879042], [2.8005, 2.8005, 3.975808], [2.8005, 2.8005, 11.927425], [2.8005, 2.8005, 19.879042], [2.800433, 5.600899, 1.987904], [2.800433, 5.600899, 9.939521], [2.800433, 5.600899, 17.891138], [5.600443, 2.800014, 1.987904], [5.600443, 2.800014, 9.939521], [5.600443, 2.800014, 17.891138], [2.800567, 0.000101, 5.963713], [2.800567, 0.000101, 13.91533], [0.000557, 2.800986, 5.963713], [0.000557, 2.800986, 13.91533], [0.000557, 2.800986, 21.866947], [1.09435, 1.705057, 23.28095], [1.09435, 1.705057, 31.746849], [1.09435, 1.705057, 40.212748], [3.89485, 1.095443, 24.685894], [3.89485, 1.095443, 33.151793], [3.89485, 1.095443, 41.617692], [3.89485, 1.095443, 0.702472], [1.70615, 4.505557, 23.28095], [1.70615, 4.505557, 31.746849], [1.70615, 4.505557, 40.212748], [4.50665, 3.895943, 24.685894], [4.50665, 3.895943, 33.151793], [4.50665, 3.895943, 41.617692], [4.50665, 3.895943, 0.702472], [0.818467, 0.398074, 26.099897], [0.818467, 0.398074, 34.565796], [0.818467, 0.398074, 43.031695], [1.982033, 3.198574, 26.099897], [1.982033, 3.198574, 34.565796], [1.982033, 3.198574, 43.031695], [1.09435, 1.705057, 28.918844], [1.09435, 1.705057, 37.384743], [1.09435, 1.705057, 45.850642], [3.89485, 1.095443, 27.513899], [3.89485, 1.095443, 35.979798], [3.89485, 1.095443, 44.445697], [1.70615, 4.505557, 28.918844], [1.70615, 4.505557, 37.384743], [1.70615, 4.505557, 45.850642], [4.50665, 3.895943, 27.513899], [4.50665, 3.895943, 35.979798], [4.50665, 3.895943, 44.445697], [4.782533, 5.202926, 21.866947], [4.782533, 5.202926, 30.332846], [4.782533, 5.202926, 38.798745], [4.782533, 5.202926, 47.264644], [3.618967, 2.402426, 30.332846], [3.618967, 2.402426, 38.798745], [3.618967, 2.402426, 47.264644], [0.0, 0.0, 23.983422], [0.0, 0.0, 32.449321], [0.0, 0.0, 40.91522], [2.8005, 2.8005, 23.983422], [2.8005, 2.8005, 32.449321], [2.8005, 2.8005, 40.91522], [2.8005, 2.8005, 0.0], [0.0, 0.0, 28.216371], [0.0, 0.0, 36.68227], [0.0, 0.0, 45.148169], [2.8005, 2.8005, 28.216371], [2.8005, 2.8005, 36.68227], [2.8005, 2.8005, 45.148169], [2.948198, 5.29471, 26.099897], [2.948198, 5.29471, 34.565796], [2.948198, 5.29471, 43.031695], [5.453302, 2.49421, 26.099897], [5.453302, 2.49421, 34.565796], [5.453302, 2.49421, 43.031695], [2.652802, 0.30629, 21.866947], [2.652802, 0.30629, 30.332846], [2.652802, 0.30629, 38.798745], [2.652802, 0.30629, 47.264644], [0.147698, 3.10679, 30.332846], [0.147698, 3.10679, 38.798745], [0.147698, 3.10679, 47.264644]]}, "structure_after_relaxing_A": {"symbols": ["O", "O", "O", "O", "O", "O", "O", "O", "O", "O", "O", "O", "O", "O", "O", "O", "O", "O", "O", "O", "O", "O", "O", "O", "O", "O", "O", "O", "O", "O", "O", "O", "O", "Nb", "Nb", "Nb", "Nb", "Nb", "Nb", "Nb", "Nb", "Nb", "Nb", "Nb", "K", "K", "K", "Na", "Na", "Na", "K", "K", "Na", "Na", "Na", "O", "O", "O", "O", "O", "O", "O", "O", "O", "O", "O", "O", "O", "O", "O", "O", "O", "O", "O", "O", "O", "O", "O", "O", "O", "O", "O", "O", "O", "O", "O", "O", "O", "O", "O", "O", "O", "O", "O", "Lu", "Lu", "Lu", "Lu", "Lu", "Lu", "Lu", "Lu", "Lu", "Lu", "Lu", "Lu", "Lu", "Y", "Y", "Y", "Y", "Y", "Y", "Y", "Y", "Y", "Y", "Y", "Y", "Y"], "cell": [[5.601, 0.0, 0.0], [0.0, 5.601, 0.0], [0.0, 0.0, 49.381118]], "positions": [[1.114977, 1.463815, 48.784397], [1.38827, 1.412231, 7.951506], [1.422289, 1.347311, 15.842946], [4.213216, 1.412716, 7.949386], [4.222453, 1.408793, 15.969982], [1.613815, 4.44117, -0.644382], [1.387784, 4.188284, 7.953847], [1.327319, 4.115586, 15.843848], [4.21273, 4.188769, 7.951728], [4.178991, 4.171144, 15.97141], [5.74378, 0.108737, 1.902256], [5.599774, 0.001722, 9.939521], [5.749128, -0.02801, 17.889469], [2.541054, 2.772879, 2.073018], [2.801938, 2.799258, 9.939521], [2.56901, 2.784201, 17.9135], [1.295759, 1.455163, 4.083913], [1.38827, 1.412231, 11.927536], [1.294672, 1.455234, 20.160222], [4.139991, 1.357403, 3.925893], [4.213216, 1.412716, 11.929656], [4.031852, 1.149345, 19.701697], [1.365863, 4.229433, 4.023824], [1.387784, 4.188284, 11.925195], [1.732852, 4.409157, 20.261303], [4.219272, 4.166235, 3.88173], [4.21273, 4.188769, 11.927315], [4.513935, 3.908225, 19.553827], [-0.050597, 5.580523, 5.961843], [0.001226, 5.599278, 13.91533], [2.788933, 2.815171, 5.975289], [2.799062, 2.801742, 13.91533], [3.354412, 2.60576, 21.719402], [-0.08057, -0.056576, -0.029671], [0.0, 0.0, 7.951617], [0.008093, 0.097652, 15.91867], [2.8005, 2.8005, 7.951617], [2.776662, 2.889269, 15.907519], [0.094384, 0.009002, 4.001508], [0.0, 0.0, 11.927425], [-0.05026, 0.093269, 19.919427], [2.895045, 2.790738, 3.941025], [2.8005, 2.8005, 11.927425], [2.933945, 2.953257, 19.890867], [2.79346, 5.554534, 2.064687], [2.800433, 5.600899, 9.939521], [2.778089, 5.625807, 17.82646], [5.727991, 2.773689, 2.180655], [5.600443, 2.800014, 9.939521], [5.660782, 2.923243, 17.710709], [2.820636, -0.001745, 5.976276], [2.800567, 0.000101, 13.91533], [0.118851, 2.817306, 6.016841], [0.000557, 2.800986, 13.91533], [0.071399, 2.98589, 21.773233], [1.256031, 1.6396, 23.126956], [1.09435, 1.705057, 31.746849], [1.098961, 1.702285, 40.21238], [4.0541, 1.171312, 24.545703], [3.89485, 1.095443, 33.151793], [3.91888, 1.113053, 41.638612], [3.871155, 0.835655, -0.019714], [2.072855, 4.734387, 23.489039], [1.70615, 4.505557, 31.746849], [1.704758, 4.50075, 40.208582], [4.563846, 3.933652, 24.644041], [4.50665, 3.895943, 33.151793], [4.494094, 3.913031, 41.63275], [4.822394, 3.731298, 0.175177], [0.882979, 0.424202, 26.058592], [0.818467, 0.398074, 34.565796], [0.85371, 0.406583, 43.044518], [1.995371, 3.211232, 26.051632], [1.982033, 3.198574, 34.565796], [1.966429, 3.204872, 43.03234], [1.123464, 1.692688, 28.909962], [1.09435, 1.705057, 37.384743], [1.119229, 1.669298, 45.942374], [3.941203, 1.139338, 27.395812], [3.89485, 1.095443, 35.979798], [3.94168, 1.0942, 44.460472], [1.680311, 4.47979, 28.928457], [1.70615, 4.505557, 37.384743], [1.745967, 4.489374, 45.89205], [4.492698, 3.935676, 27.453901], [4.50665, 3.895943, 35.979798], [4.499124, 3.900974, 44.453724], [5.043219, 5.385576, 21.751173], [4.781091, 5.207108, 30.310177], [4.782533, 5.202926, 38.798745], [4.910942, 5.214246, 47.277087], [3.626032, 2.399668, 30.306707], [3.618967, 2.402426, 38.798745], [3.577287, 2.448772, 47.205119], [0.164221, -0.019419, 23.97704], [0.0, 0.0, 32.449321], [0.011954, -0.00021, 40.919702], [2.770099, 2.819308, 23.998402], [2.8005, 2.8005, 32.449321], [2.796634, 2.800761, 40.919841], [2.904303, 2.806029, -0.05546], [0.016674, 0.010934, 28.172714], [0.0, 0.0, 36.68227], [0.065135, -0.023978, 45.14125], [2.809277, 2.812617, 28.173618], [2.8005, 2.8005, 36.68227], [2.776274, 2.778916, 45.135376], [3.028574, 5.313977, 25.936182], [2.948198, 5.29471, 34.565796], [2.989128, 5.287362, 43.049118], [5.441051, 2.506237, 26.054148], [5.453302, 2.49421, 34.565796], [5.433665, 2.4888, 43.037035], [2.708648, 0.389296, 21.887086], [2.644897, 0.304461, 30.319701], [2.652802, 0.30629, 38.798745], [2.706093, 0.29063, 47.317122], [0.161715, 3.110422, 30.31397], [0.147698, 3.10679, 38.798745], [0.123467, 3.062876, 47.360573]]}}, "run_times": ["r²SCAN relaxation of a strained layer in the DFT code, 4 runs (20 atoms): 69 to 258 s each on 16 vCPUs (AMD EPYC, Intel Xeon).", "r²SCAN bands and permittivity of a strained layer in the DFT code, 2 runs (20 atoms): 71 to 82 s each on 16 vCPUs (AMD EPYC).", "r²SCAN, HSE06, dielectric-dependent hybrid and spin–orbit levels of a strained layer in the DFT code, 2 runs (20 atoms): 116 to 165 s each on 16 vCPUs (AMD EPYC).", "r²SCAN relaxation of the superlattice (120 atoms): 347 s on 16 vCPUs (AMD EPYC)."]}